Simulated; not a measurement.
{"formula": "FrNiPS4", "space_group": "I4/mcm", "property": "band gap", "method": {"name": "HSE06, without phonons or spin–orbit coupling, but for the values that name the coupling", "program": "dft", "known_error": "In our tests on eight compounds of Cr, Fe, Co or Ni without moments, HSE06's gap was always wider than the measured one, by 0.5 to 2.3 eV, about as much as it lay above plain r²SCAN's."}, "notes": ["The change that spin–orbit coupling makes to the gap is from HSE06 made self-consistent with it.", "Coordinates of k are in the reciprocal axes of the conventional cell.", "The remaining notes are on the crystal's structure and ground state.", "Nearly all the compounds of Fr from which the hull is built are copies of like elements' compounds, so a missing competing phase is likelier than usual."], "values": {"band_gap_eV": 3.0, "gap_type": "indirect", "valence_top_at": "Γ", "conduction_bottom_at": "zone-boundary point k = (0.5, 0.5, 0)", "least_direct_gap_eV": 3.1, "least_direct_gap_at": "zone-boundary point k = (0.5, 0.5, 0)", "band_gap_with_spin_orbit_eV": 2.99, "least_direct_gap_with_spin_orbit_eV": 3.09}, "structure": {"cell": {"a": 8.605, "c": 11.795}, "sites": [["Fr", "4a", 0, 0, 0.25], ["Ni", "4d", 0, 0.5, 0], ["P", "4b", 0, 0.5, 0.25], ["S", "16l", 0.1253, 0.6253, 0.1343]], "relaxed_in": "r²SCAN+rVV10", "starting_structure": "a guess, made by putting other elements into another crystal's structure, with its cell estimated from like compounds, by learned potentials and a fit to DFT's volumes"}, "ground_state": {"method": "r²SCAN+rVV10", "program": "dft", "energy_above_hull_meV_per_atom": 55, "band_gap_eV": 1.26, "band_gap_with_spin_orbit_eV": 1.25, "magnetic_order": "none"}, "run_times": {"this_property": ["HSE06 single point with band energies (14 atoms, 3×3×3 k-mesh, bands at 5 k-points): 24 s on 32 vCPUs (Intel Xeon).", "HSE06 single point (14 atoms, 2×2×2 k-mesh): 11 s on 16 vCPUs (Intel Xeon).", "HSE06+SOC single point (14 atoms, 2×2×2 k-mesh): 4.4 min on 32 vCPUs (Intel Xeon).", "Together these used 2.6 vCPU-hours."]}}